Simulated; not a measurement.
{"formula": "HfV4In", "space_group": "F-43m", "property": "Bader charges", "method": {"name": "r²SCAN, with Bader's analysis of the density", "program": "our DFT code", "known_error": "In our tests on over 100 crystals, our DFT code's and VASP's mean charges of an element differed by 0.01 e in the median, and by about 0.3 e at most, in perchlorates, where our DFT code's match a calculation with all the electrons."}, "notes": ["A Bader charge is not an oxidation state: in a salt it's usually smaller, and in an alloy it also counts how the atoms share the space.", "Our own script averages the atoms' charges, and gives any maximum of the density on a bond between two like atoms of a non-metal or metalloid to those atoms.", "Electrons between the atoms, as in an electride, count as an atom's unless the density has a maximum there.", "The values leave out spin–orbit coupling.", "The remaining notes are on the crystal's structure and ground state.", "r²SCAN can give a metal moments that are too large, or that the real one lacks, and can choose the wrong order."], "caution": "The crystal's structure or ground state is in some doubt; see the notes after the results.", "structure": {"cell": {"a": 7.333}, "sites": [["Hf", "4a", 0, 0, 0], ["V", "16e", 0.6288, 0.6288, 0.6288], ["In", "4c", 0.25, 0.25, 0.25]], "relaxed_in": "r²SCAN", "starting_structure": "a calculated one from the Alexandria database"}, "values": {"mean_charges_e": {"Hf": 1.08, "V": -0.13, "In": -0.57}, "mean_basin_volumes_Å3": {"Hf": 16.3, "V": 15.1, "In": 21.9}}, "ground_state": {"method": "r²SCAN", "program": "our DFT code", "energy_above_hull_meV_per_atom": 87, "magnetic_order": "antiferromagnetic"}, "notes_on_the_results": {"notes": ["The remaining notes are on the crystal's structure and ground state.", "In its magnetic order, a distortion strains the crystal by up to 0.3%, which is averaged out in the structure that is given."]}, "run_times": {"this_property": ["Our DFT code, r²SCAN single point with Bader charges (6 atoms, 10×10×10 k-mesh, spin-polarised): 79 s on 16 vCPUs (Intel Xeon)."]}}